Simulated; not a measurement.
{"formula": "TiSn7O16", "space_group": "Immm", "property": "a calculation that gave no result", "of": {"calculation": "a search for hops in a learned potential", "settings": {"ion": "O", "by": "interstitial"}}, "method": {"name": "a search for hops in a learned potential, for the crystal as relaxed in r²SCAN", "program": "UPET 0.3.1, and the DFT code"}, "notes": ["The remaining notes are on the crystal's structure and ground state.", "The gap in r²SCAN is typically 20 to 30% too narrow, by our tests."], "caution": "Some of these results are doubtful; see the notes after them.", "structure": {"cell": {"a": 6.7, "b": 6.708, "c": 12.692}, "sites": [["Ti", "2a", 0, 0, 0], ["Sn", "2c", 0.5, 0.5, 0], ["Sn", "4i", 0, 0, 0.2474], ["Sn", "4j", 0.5, 0, 0.1236], ["Sn", "4j", 0.5, 0, 0.3757], ["O", "4e", 0.2988, 0, 0], ["O", "4f", 0.1955, 0.5, 0], ["O", "8l", 0, 0.1904, 0.1189], ["O", "8l", 0, 0.1944, 0.374], ["O", "8m", 0.3058, 0, 0.2499]], "relaxed_in": "r²SCAN", "starting_structure": "an ordered model of a disordered alloy, made by putting other elements into a structure from the Materials Project or the Crystallography Open Database and relaxing it with the learned potential PET-OMat"}, "ground_state": {"method": "r²SCAN", "program": "dft", "energy_above_hull_meV_per_atom": 15, "magnetic_order": "none"}, "notes_on_the_results": {"notes": ["No barrier is given for interstitial O, since the search in the learned potential failed to reach the saddle of a hop that may decide the barrier, and a second search, in PET-OMat, gave no sound path either. So DFT had no sound path to calculate. The search ran in the learned potential PET-MAD, in a supercell of 96 atoms that repeats every 9.5 Å, with the crystal's lattice held. The interstitial and its saddles were then relaxed again in a cell of 288 atoms (13.4 Å), whose energies are given. The potential has no notion of charge. The interstitial can rest in several forms. Form A is at (0.27, 0.08, 0.04), with 1 Ti at 2.02 Å, 1 Sn at 2.09 Å and 1 O at 1.45 Å. Form B, which is 0.16 eV higher, is at (0.13, 0.18, 0.08), with 1 Ti at 1.88 Å and 1 O at 1.47 Å. Form C, which is 0.51 eV higher, is at (0.09, 0.20, 0.34), with 2 Sn at 2.03 to 2.25 Å and 1 O at 1.49 Å. Form D, which is 0.57 eV higher, is at (0.20, 0.40, 0.22), with 2 Sn at 2.03 to 2.23 Å and 1 O at 1.50 Å. Form E, which is 0.77 eV higher, is a pair of O atoms 1.49 Å apart that share one O2 site. Energies are counted from the interstitial's lowest form. The interstitial's lowest hops are one from form B to form B, in which 2 atoms move together, by 0.97 and 0.97 Å, with its saddle at 0.43 eV; one from form A to form A, of 0.75 Å, at 0.47 eV; one from form A to form B, of 1.96 Å along ⟨221⟩, at 0.76 eV; one from form B to form B, in which 2 atoms move together, by 1.96 and 1.96 Å, at 0.76 eV; one from form B to form D, in which 2 atoms move together, by 2.32 and 0.97 Å, at 0.78 eV. Of 80 candidate hops, 24 were followed to a saddle. As the potential relaxes them, without DFT, the hops that it followed to a saddle cross the crystal along b at 0.88 eV, which is at best an upper limit. That figure doesn't count as a value. Halfway along, and roughly relaxed by the potential in the smaller cell, 4 hops whose saddles weren't reached lie at 0.28 eV (though its saddle is probably over 0.58), 0.37 eV, 0.45 eV (though its saddle is probably over 0.58) and 0.59 eV. The search broke down there, so that is no result. Their bands had their highest images at 20.82 eV, 0.76 eV, 18.26 eV and 6.52 eV when given up, which is no result either. The search was then repeated with PET-OMat as the potential. As the potential relaxes them, without DFT, the hops that it followed to a saddle cross the crystal along b at 1.27 eV, which is at best an upper limit. That figure doesn't count as a value. Halfway along, and roughly relaxed by the potential in the smaller cell, 3 hops whose saddles weren't reached lie at 0.00 eV, 0.34 eV and 0.81 eV. The search broke down there, so that is no result. 2 of their bands had their highest images at 0.88 eV and 16.64 eV when given up, which is no result either. Every barrier, place, length and energy here, but the perfect crystal's, comes from structures that the learned potential relaxed and DFT didn't. Fixed settings of the search for hops, unless a run says otherwise: BFGS relaxes the defect's forms to 0.015 eV/Å or for 150 steps, whichever comes first. A band starts with 5 to 9 images between its ends, and has springs of 1 eV/Å² and the improved tangent. FIRE moves it to 0.3 eV/Å or for 25 steps, and then, with its top image climbing and looser limits for the others, to 0.04 eV/Å or for 80 steps. A band that passes a resting place is split there. A top image that hasn't settled is then moved on its own, by BFGS. A hop is given up if its ends relax to other places, if over 0.12 eV/Å is left on its top image, or if an atom jumps over 2.2 Å between images. In a larger cell BFGS relaxes each form and saddle to 0.01 eV/Å or for 110 steps, with a saddle kept from moving along its band. Any band still running 120 minutes into the search is stopped, and so is any relaxation at 180 minutes. Within one search, any second potential only recalculates the energies, with no atom moved, and its figures aren't given here.", "In hindsight, the atoms don't move in step in the hop whose moves are 1.96 and 1.96 Å, though they're said to move together. At the top of its path, at least one of them has under a third of the fastest one's pace, for the length of its move."]}, "run_times": {"this_calculation": ["The learned potential PET-MAD, relaxations and nudged elastic bands for an interstitial's hops (97 atoms, at least 24 paths, minima and saddles relaxed again with 289 atoms): 2.1 h on 16 vCPUs (AMD EPYC).", "The learned potential PET-OMat, relaxations and nudged elastic bands for an interstitial's hops (97 atoms, at least 31 paths, minima and saddles relaxed again with 289 atoms): 2.2 h on 16 vCPUs (AMD EPYC).", "Together these used 69 vCPU-hours."]}}